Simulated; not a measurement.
{"formula": "Hf5Al3N", "space_group": "P6_3/mcm", "property": "pair of antisites", "of": {"defect": "Al and Hf on each other's sites", "charge": 0}, "method": {"name": "r²SCAN supercell, relaxed in a fixed cell", "program": "dft", "known_error": "It wasn't checked against measurement; in seven tests a larger cell changed it by up to 0.34 eV, and may change it by more where the two atoms aren't neighbours or leave their sites."}, "notes": ["Two nearby atoms of unlike elements, from among Al and Hf, were exchanged in a supercell of 54 atoms that repeats every 9.8 Å, and all atoms were relaxed in the fixed cell.", "An element's sites are numbered in the order in which the structure lists them.", "The values leave out spin–orbit coupling."], "structure": {"cell": {"a": 8.053, "c": 5.651}, "sites": [["Hf", "4d", "1/3", "2/3", 0], ["Hf", "6g", 0.225, 0, 0.25], ["Al", "6g", 0.5962, 0, 0.25], ["N", "2b", 0, 0, 0]], "relaxed_in": "r²SCAN", "starting_structure": "a calculated one from the Materials Project"}, "values": {"energy_to_exchange_two_nearby_atoms_eV": 1.95}, "ground_state": {"method": "r²SCAN", "program": "dft", "energy_above_hull_meV_per_atom": 50, "magnetic_order": "none"}, "notes_on_the_results": {"notes": ["The cheapest pair is Al–Hf1 (2.83 Å), whose exchange takes 1.95 eV.", "The mean distance to the atoms that were nearest to each site goes from 2.85 to 2.96 Å with Hf on Al's site (1 Al and 6 Hf, which end at 2.77 to 3.25 Å) and from 2.83 to 2.81 Å with Al on Hf1's site (3 Hf and 5 Al, which end at 2.57 to 3.21 Å). The only distance that shortens by 0.4 Å or more, to under 3.6 Å, is Al–Hf, from 3.51 to 3.04 Å.", "A learned potential (PET-OMat) finds the crystal itself ready to distort, which may be its own error, so DFT started from the undistorted crystal. Other minima weren't looked for, and one may be lower. Also relaxed: Al–Hf2 (2.99 Å), 1.82 eV higher; Al–Hf2 (3.17 Å), 1.91 eV higher; Al–Hf2 (2.82 Å), 2.31 eV higher. That comparison is only on the relaxation's coarser k-points."]}, "run_times": {"this_property": ["The learned potential PET-OMat, relaxations of a supercell with an antisite pair (54 atoms, 4 defect positions): 24 s on 16 vCPUs (Intel Xeon).", "r²SCAN relaxation in a fixed cell, 5 runs (54 atoms, 3×3×3 k-mesh): from 2.0 min (5 steps) to 4.4 min (10 steps) on 16 vCPUs (AMD EPYC), summing to 15 min.", "r²SCAN single point, 3 runs: from 2.4 min (18 atoms, 525 k-points) to 8.9 min (54 atoms, 175 k-points) on 16 vCPUs (AMD EPYC), summing to 19 min.", "r²SCAN single point (18 atoms, 81 k-points): 13 s on 4 vCPUs (AMD EPYC).", "Together these used 9.3 vCPU-hours.", "Its runs, timed or not, include those on the perfect crystal."]}}